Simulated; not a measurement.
{"formula": "GdSiI", "space_group": "P-3m1", "property": "electric field gradients and quadrupole couplings", "method": {"name": "r²SCAN+rVV10", "program": "dft", "known_error": "In our tests on 74 crystals, none a known magnet or with a U, 83 quadrupole couplings lay typically 10% from the measured ones, but small ones can be far off, and in four salts with nearly degenerate d orbitals Fe's Mössbauer splittings were mostly 1.6 to 3 times too large."}, "notes": ["The gradients are for atoms at rest. Vzz is the tensor's principal value of largest size. A coupling is the size of eQVzz/h, for the isotope's tabulated quadrupole moment Q (Stone, IAEA, INDC(NDS)-0833, 2021).", "Spin–orbit coupling is left out, which can move the gradients at and beside Gd and I. In our tests it moved some heavy elements' by next to nothing, and Bi's in Bi₂Se₃ by over half.", "The gradient at Gd is less sure than the known error says: in our tests on three metals, Gd's was 0.4 to 1.6 times the measured one.", "The gradients are those of the magnetic state, whose order, uneven filling of the orbitals or slight distortion can give a site a gradient or an asymmetry that the structure's symmetry forbids. Where it makes a site's atoms differ, the largest is given. An NQR line leaves out the hyperfine field of that order, which would split it.", "The remaining notes are on the crystal's structure and ground state.", "Without a U, r²SCAN+rVV10 can turn an insulating oxide or halide with moments into a metal."], "caution": "Some of these results are doubtful; see the notes after them.", "values": {"sites": {"Gd": {"Vzz_1e21_V_per_m2": -4.04, "asymmetry": 0.0, "isotope": "155Gd", "quadrupole_coupling_size_MHz": 124, "highest_NQR_line_MHz": 62.0}, "Si": {"Vzz_1e21_V_per_m2": -3.49, "asymmetry": 0.0}, "I": {"Vzz_1e21_V_per_m2": 5.05, "asymmetry": 0.0, "Vzz_axis": "along c", "isotope": "127I", "quadrupole_coupling_size_MHz": 83.9, "highest_NQR_line_MHz": 25.2}}}, "structure": {"cell": {"a": 4.108, "c": 11.402}, "sites": [["Gd", "2c", 0, 0, 0.1675], ["Si", "2d", "1/3", "2/3", 0.0077], ["I", "2d", "1/3", "2/3", 0.6513]], "relaxed_in": "r²SCAN+rVV10", "starting_structure": "a calculated one, made by putting other elements into a structure from the Materials Project or the Crystallography Open Database and relaxing it with the learned potential PET-OMat"}, "ground_state": {"method": "r²SCAN+rVV10", "program": "dft", "energy_above_hull_meV_per_atom": 0, "magnetic_order": "antiferromagnetic"}, "notes_on_the_results": {"notes": ["By Löwdin's projections, I's p orbital along the axis of Vzz holds 1.73 electrons, and the two across it 1.75 each on average. These counts move charge from anions to cations, so they compare only between sites with like neighbours, and to about 0.03 electron. In our tests an imbalance of under 0.2 electron followed the gradient poorly.", "At Gd and Si, a coarser mesh of k-points may change the gradient by up to a quarter, or by 0.04 × 10²¹ V/m² where it is small.", "The remaining notes are on the crystal's structure and ground state.", "r²SCAN+rVV10 can choose the wrong magnetic order in a metal."]}, "run_times": {"this_property": ["r²SCAN+rVV10 single point with electric field gradients, 2 runs (6 atoms, spin-polarised): 51 s (1,458 k-points) and 1.8 min (3,087 k-points) on 16 vCPUs (AMD EPYC).", "r²SCAN+rVV10 single point (6 atoms, 576 k-points, spin-polarised): 24 s on 16 vCPUs (AMD EPYC).", "Together these used 49 vCPU-minutes."]}}